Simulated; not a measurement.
{"formula": "Ru2ZrSi", "space_group": "Cmcm", "property": "orbital make-up of the electronic states", "method": {"name": "r²SCAN, with Löwdin's projections of the states", "program": "our DFT code", "known_error": "In our tests on 61 crystals, our DFT code and VASP agreed within 0.05 eV on a centre and 1 point on a share nine times in ten, but another choice of orbitals often changes a share by 10 to 60% of itself, and typically moves a centre by 0.1 eV, or by 0.3 for an early metal's d and 0.7 for a metal's p."}, "notes": ["Our DFT code projects the states on free atoms' orbitals, made orthogonal by Löwdin's method, and our own script averages over energy, so counts and shares are approximate.", "A shell's centre is the mean energy of the middle 80% of its filled states, over all its element's atoms, and its marks are the means around their 10% and 90% points. Its count includes its share of the bonds, so a formally empty shell has one too.", "Energies are from the Fermi level, and states are counted down to −12 eV, or −17 for Zr 4d and Si 3p. A shell may have gaps between its marks, so its centre is a mean and needn't be a level. Weight in a distant band can pull a mark far out, and the centre too.", "Densities of states are of both spins, and are converged to about 5%, except beside narrow peaks and in dips. Those at the Fermi level are averaged over about 0.1 eV, so beside a steep edge they take in its tail.", "The rest of the states lies in shells that aren't named, such as most elements' outer s, or in no orbital, as between the atoms. Most metals' empty p shells aren't projected on, so their neighbours' counts and shares take in part of that weight."], "values": {"filled_shells": {"Ru 4d": {"electrons_per_atom": 7.4, "centre_eV": -2.72, "lower_mark_eV": -5.0, "upper_mark_eV": -0.8}, "Zr 4d": {"electrons_per_atom": 2.9, "centre_eV": -2.69, "lower_mark_eV": -5.5, "upper_mark_eV": -0.7}, "Si 3p": {"electrons_per_atom": 2.7, "centre_eV": -4.26, "lower_mark_eV": -6.0, "upper_mark_eV": -1.4}}, "states_at_the_fermi_level_per_eV_per_atom": 0.55, "mean_states_per_eV_per_atom_in_ranges_from_the_fermi_level": {"−1.5 to 0 eV": 0.8, "−0.3 to 0 eV": 0.62, "0 to 0.3 eV": 0.47, "0 to 1.5 eV": 0.56}, "shares_at_the_fermi_level_percent": {"Ru 4d": 66, "Zr 4d": 17, "Si 3p": 7, "the rest": 9}, "states_at_the_fermi_level_per_eV_per_atom_of_its_element": {"Ru 4d": 0.73, "Zr 4d": 0.38, "Si 3p": 0.16}}, "structure": {"cell": {"a": 3.181, "b": 10.338, "c": 7.353}, "sites": [["Ru", "8f", 0, 0.1386, 0.0411], ["Zr", "4c", 0, 0.4575, 0.25], ["Si", "4c", 0, 0.735, 0.25]], "relaxed_in": "r²SCAN", "starting_structure": "a calculated one from the Alexandria database"}, "ground_state": {"method": "r²SCAN", "program": "our DFT code", "energy_above_hull_meV_per_atom": 63, "magnetic_order": "none"}, "notes_on_the_results": {"notes": ["Within 1.5 eV of the Fermi level the density of states, per eV and atom and averaged over about 0.1 eV, is highest (1.17) at −1.10 eV. Within 1.5 eV of the Fermi level it is lowest (0.41) at +0.30 eV.", "The remaining notes are on the crystal's structure and ground state.", "The crystal lies 63 meV per atom above another structure of this formula, one from the Materials Project in space group Fm-3m."]}, "run_times": {"this_property": ["Our DFT code, r²SCAN single point with density of states (8 atoms, 720 k-points, 4,356-point k-mesh for the density of states): 62 s on 16 vCPUs (Intel Xeon)."]}}